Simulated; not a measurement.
{"formula": "ScPuF6", "space_group": "Fm-3m", "property": "Bader charges", "method": {"name": "r²SCAN+U (U = 1 eV on Pu), with Bader's analysis of the density", "program": "our DFT code", "known_error": "In our tests on over 100 crystals, our DFT code's and VASP's mean charges of an element differed by 0.01 e in the median, and by about 0.3 e at most, in perchlorates, where our DFT code's match a calculation with all the electrons."}, "notes": ["A Bader charge is not an oxidation state: in a salt it's usually smaller, and in an alloy it also counts how the atoms share the space.", "Our own script averages the atoms' charges, and gives any maximum of the density on a bond between two like atoms of a non-metal or metalloid to those atoms.", "The values leave out spin–orbit coupling.", "The remaining notes are on the crystal's structure and ground state.", "With spin–orbit coupling a gap in r²SCAN+U is usually too narrow, so it needn't be nearer the real one than the gap without.", "r²SCAN+U can choose the wrong magnetic order, or give one to a crystal that really has none."], "caution": "The crystal's structure or ground state is in some doubt; see the notes after the results.", "structure": {"cell": {"a": 8.63}, "sites": [["Sc", "4a", 0, 0, 0], ["Pu", "4b", 0.5, 0.5, 0.5], ["F", "24e", 0.2338, 0, 0]], "relaxed_in": "r²SCAN+U (U = 1 eV on Pu)", "starting_structure": "a calculated one from the Alexandria database"}, "values": {"mean_charges_e": {"Sc": 2.28, "Pu": 2.39, "F": -0.78}, "mean_basin_volumes_Å3": {"Sc": 8.2, "Pu": 19.7, "F": 17.6}}, "ground_state": {"method": "r²SCAN+U", "program": "our DFT code", "energy_above_hull_meV_per_atom": 99, "magnetic_order": "ferromagnetic", "kind_of_order_is_decided_in_this_method": false}, "notes_on_the_results": {"notes": ["The basins leave out 17% of the cell, where the density is under 0.001 electrons per bohr³.", "The remaining notes are on the crystal's structure and ground state.", "The ground state's moments on plutonium are the spins alone, without the orbital moments that spin–orbit coupling brings. The real moments on plutonium, and their order, may be quite different, or they may vanish.", "The magnetic order is undecided, since the lowest states are too close to rank with confidence.", "An order of the f orbitals strains the crystal by up to 0.5% and shifts atoms by up to 0.02 Å, which is averaged out in the structure that is given."]}, "run_times": {"this_property": ["Our DFT code, r²SCAN+U single point with Bader charges (8 atoms, 6×6×6 k-mesh, spin-polarised): 50 s on 4 vCPUs (Intel Xeon)."]}}